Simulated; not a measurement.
{"material": "amorphous Si₉₁Ba₉ oxide", "family": "silicate glasses and oxynitrides", "design": {"base": "Si", "second": "Ba", "second_percent": 9, "third": null, "third_percent": 0, "fourth": null, "fourth_percent": 0, "nitrogen": 0}, "nominal_atomic_percent": {"Ba": 3.09, "O": 65.64, "Si": 31.27}, "method": "One cell of this glass, which learned potentials quenched from the melt and DFT then relaxed. One cell's values scatter about the glass's. Springs kept the hot anions from pairing. So fast a quench leaves more disorder than a real glass has, and the composition may really crystallise or unmix. VASP then calculated the cells in r²SCAN+rVV10 at one k-point, without spin. A cell counts as relaxed if no force is over 0.15 eV/Å. A learned potential proposes how the ions follow a strain or a field, and directions in which it slides are pinned. That can leave one cell's modulus a fifth too high. The moduli are Voigt's averages, an upper bound. Neighbours are counted within 1.32 times the cation's usual distance to its three nearest anions, and their means are over the cations. The mean bond length averages each kind of bond's median. The formation energy is from the elements' crystals and molecules, whose runs had their own cutoff and k-meshes, with no correction. The electrons' responses are plain r²SCAN's. The spectrum is of independent electrons on a finer mesh, with the empty bands raised by HSE06's shift. Tauc's line is fitted where α is 30,000 to 200,000 per cm, and no gap is given where it ends well below the cells' lowest transitions. The index is at 633 nm, from ε∞ in a finite field, with that spectrum's dispersion.", "check_against_measurements": {"summary": "Against measurements on dense films and bulk glasses of oxides and oxynitrides, this method's mean error, and its root-mean-square error in a change, were: density 1% low and 5% (45 cases); Young's modulus 18% low and 21% (29 cases); index 1% high and 3% (34 cases); dielectric constant κ 3% low and 37% (76 cases); Tauc gap 13% low and 23% (31 cases, and 1 with no value). Over amorphous materials of all sorts, they were 1% high and 2% for 50 bond lengths, and 1% high and 13% for 53 coordination numbers. No formation energy or thermal conductivity was compared.", "properties": {"density": {"bar": "met", "least_change_taken_as_resolved": "12%"}, "Young's modulus": {"bar": "missed, with an error in a change of 21% (23% among films), against a bar of 11% and 64% for predicting no change", "least_change_taken_as_resolved": "26%"}, "refractive index": {"bar": "missed, with an error in a change of 4.1% among films, against a bar of 3.5% and 19% for predicting no change", "least_change_taken_as_resolved": "7%"}, "dielectric constant κ": {"bar": "missed, with an error in a change of 37% (45% among films), against a bar of 15% and 90% for predicting no change", "least_change_taken_as_resolved": "57%"}, "Tauc gap": {"bar": "missed, with an error in a change of 23%, against a bar of 9% and 39% for predicting no change", "least_change_taken_as_resolved": "26%"}, "mean bond length": {"bar": "missed, with an error in a change of 2.7% among films, against a bar of 2% and 22% for predicting no change", "least_change_taken_as_resolved": "4%"}, "mean coordination number": {"bar": "missed, with an error in a change of 13% (15% among films), against a bar of 10% and 69% for predicting no change", "least_change_taken_as_resolved": "17%"}}}, "atoms_in_the_cell": {"Ba": 3, "O": 65, "Si": 31}, "density_g_per_cm3": 2.593, "youngs_modulus_gpa": 69.694, "mean_coordination": 4.147, "mean_bond_length_angstrom": 1.754, "formation_energy_ev_per_atom": -3.038, "static_dielectric_constant": 4.817, "refractive_index": 1.505, "tauc_gap_ev": 7.134, "bulk_modulus_gpa": 42.083, "shear_modulus_gpa": 28.47, "electronic_dielectric_constant": 2.239, "hse06_gap_between_levels_at_gamma_ev": 5.814, "failures": [], "structure_from_the_learned_potential": {"cubic_cell_side_angstrom": 11.426, "positions_angstrom": {"Ba": [[3.625, 7.957, 9.107], [5.889, 10.939, 7.223], [0.942, 10.351, 11.389]], "O": [[2.853, 0.002, 4.27], [3.783, 11.311, 11.356], [1.215, 11.055, 2.16], [6.551, 7.822, 3.79], [2.553, 1.005, 6.865], [9.425, 2.136, 7.175], [4.308, 8.206, 2.464], [10.418, 6.198, 6.675], [2.713, 8.4, 0.23], [6.269, 2.553, 3.01], [8.592, 4.39, 6.283], [5.777, 1.476, 0.645], [11.092, 5.806, 9.245], [1.461, 5.859, 4.692], [2.909, 3.282, 8.207], [7.909, 6.938, 6.981], [3.38, 6.046, 1.24], [10.405, 9.054, 6.244], [6.132, 5.489, 4.956], [5.38, 6.279, 7.37], [3.359, 9.909, 7.565], [4.906, 0.824, 9.072], [6.054, 8.551, 8.323], [6.156, 10.321, 0.435], [1.509, 5.666, 7.305], [7.465, 2.173, 5.385], [8.277, 5.847, 0.235], [4.669, 11.327, 2.381], [8.47, 10.592, 10.507], [0.78, 10.54, 7.488], [7.04, 5.582, 2.531], [11.062, 7.694, 4.054], [7.419, 3.498, 0.886], [4.882, 3.93, 1.147], [5.648, 6.312, 0.001], [0.265, 5.648, 2.426], [1.844, 7.639, 2.682], [10.228, 3.35, 9.426], [8.523, 10.167, 1.598], [10.162, 0.732, 9.305], [0.574, 7.932, 8.014], [3.666, 5.017, 5.887], [3.795, 4.839, 10.304], [9.576, 9.944, 3.937], [0.519, 1.155, 4.224], [9.823, 0.862, 2.667], [4.336, 7.379, 5.094], [7.51, 0.207, 3.58], [10.247, 9.592, 8.918], [5.294, 0.888, 4.752], [3.203, 2.275, 10.609], [10.832, 4.564, 0.236], [9.895, 2.727, 4.607], [7.53, 8.261, 11.344], [0.743, 9.996, 4.564], [8.248, 10.991, 7.817], [1.669, 3.426, 5.914], [1.327, 4.018, 10.13], [8.619, 6.344, 4.591], [4.955, 9.801, 4.489], [9.347, 4.548, 2.33], [7.193, 6.423, 9.372], [2.288, 0.146, 9.333], [0.505, 2.169, 7.909], [11.378, 2.992, 2.401]], "Si": [[6.686, 1.49, 4.15], [2.835, 3.607, 9.796], [8.869, 11.0, 2.942], [6.048, 2.844, 1.426], [8.038, 4.863, 1.481], [0.8, 6.723, 3.488], [4.997, 8.293, 3.916], [6.672, 7.138, 8.007], [7.151, 6.752, 10.942], [3.046, 7.622, 1.577], [8.869, 2.858, 5.854], [4.386, 11.219, 3.947], [8.899, 5.97, 6.156], [4.894, 6.038, 5.838], [3.662, 0.824, 10.0], [7.127, 6.314, 3.958], [5.101, 0.019, 0.851], [0.133, 6.377, 7.805], [7.676, 9.836, 0.244], [2.057, 5.0, 5.909], [11.209, 4.43, 10.114], [10.871, 4.418, 1.836], [9.164, 10.85, 9.055], [1.335, 11.255, 3.713], [4.449, 5.256, 0.335], [10.796, 9.176, 4.673], [1.917, 2.453, 7.197], [10.759, 1.935, 3.477], [11.188, 9.31, 7.632], [10.417, 2.073, 8.443], [2.3, 11.062, 7.741]]}}, "structure_relaxed_by_dft": {"cubic_cell_side_angstrom": 11.415, "positions_angstrom": {"Ba": [[3.62, 7.935, 9.094], [5.883, 10.912, 7.202], [0.936, 10.319, 11.363]], "O": [[2.84, 11.412, 4.262], [3.748, 11.304, 11.367], [1.191, 11.031, 2.156], [6.553, 7.824, 3.79], [2.554, 0.994, 6.85], [9.438, 2.14, 7.161], [4.309, 8.207, 2.458], [10.417, 6.192, 6.67], [2.711, 8.403, 0.221], [6.27, 2.555, 3.009], [8.581, 4.395, 6.281], [5.761, 1.474, 0.647], [11.085, 5.82, 9.25], [1.467, 5.865, 4.702], [2.928, 3.276, 8.181], [7.907, 6.953, 6.963], [3.377, 6.05, 1.226], [10.374, 9.041, 6.241], [6.136, 5.483, 4.947], [5.387, 6.282, 7.361], [3.347, 9.884, 7.55], [4.895, 0.766, 9.073], [6.054, 8.551, 8.333], [6.129, 10.31, 0.415], [1.513, 5.662, 7.311], [7.456, 2.174, 5.391], [8.287, 5.843, 0.233], [4.673, 11.307, 2.389], [8.448, 10.591, 10.492], [0.765, 10.538, 7.475], [7.039, 5.58, 2.52], [11.046, 7.685, 4.047], [7.417, 3.491, 0.879], [4.883, 3.937, 1.149], [5.653, 6.312, 11.41], [0.272, 5.633, 2.442], [1.846, 7.636, 2.679], [10.225, 3.352, 9.42], [8.486, 10.17, 1.599], [10.156, 0.73, 9.294], [0.574, 7.937, 8.006], [3.668, 5.004, 5.895], [3.809, 4.833, 10.282], [9.551, 9.928, 3.931], [0.505, 1.14, 4.235], [9.792, 0.865, 2.679], [4.336, 7.366, 5.084], [7.479, 0.201, 3.595], [10.227, 9.579, 8.914], [5.27, 0.901, 4.758], [3.2, 2.267, 10.584], [10.845, 4.562, 0.241], [9.883, 2.741, 4.6], [7.532, 8.256, 11.338], [0.734, 9.977, 4.569], [8.242, 10.988, 7.796], [1.655, 3.422, 5.905], [1.339, 4.029, 10.095], [8.622, 6.344, 4.58], [4.944, 9.795, 4.499], [9.347, 4.532, 2.327], [7.209, 6.418, 9.357], [2.274, 0.131, 9.321], [0.524, 2.164, 7.924], [11.375, 2.971, 2.396]], "Si": [[6.668, 1.496, 4.159], [2.846, 3.604, 9.77], [8.837, 10.99, 2.948], [6.045, 2.843, 1.424], [8.041, 4.856, 1.476], [0.806, 6.719, 3.491], [4.996, 8.29, 3.913], [6.676, 7.139, 8.0], [7.16, 6.748, 10.928], [3.046, 7.625, 1.573], [8.86, 2.863, 5.851], [4.373, 11.211, 3.951], [8.896, 5.972, 6.147], [4.896, 6.025, 5.832], [3.645, 0.804, 9.994], [7.128, 6.312, 3.948], [5.082, 0.019, 0.853], [0.137, 6.378, 7.803], [7.654, 9.834, 0.238], [2.059, 4.994, 5.91], [11.207, 4.433, 10.104], [10.875, 4.404, 1.84], [9.15, 10.846, 9.044], [1.322, 11.232, 3.711], [4.451, 5.259, 0.327], [10.773, 9.162, 4.67], [1.923, 2.444, 7.183], [10.745, 1.93, 3.481], [11.164, 9.308, 7.622], [10.416, 2.073, 8.437], [2.291, 11.043, 7.726]]}}, "run_times": ["melt and quench on the learned potential PET-MAD-S 1.6 (with VASP's single points, to correct its pressure), 6 runs (99 atoms): 3,433 to 7,487 s each on 4 vCPUs (AMD EPYC, Intel Xeon).", "r²SCAN+rVV10 relaxation in VASP, 6 runs (99 atoms): 380 to 1,256 s each on 16 vCPUs (AMD EPYC).", "r²SCAN response to a field in VASP, 4 runs (99 atoms): 1,263 to 2,003 s each on 16 vCPUs (AMD EPYC).", "r²SCAN+rVV10 force constants in VASP, 4 runs (99 atoms): 427 to 953 s each on 16 vCPUs (AMD EPYC).", "r²SCAN+rVV10 elastic constants in VASP, 6 runs (99 atoms): 826 to 1,284 s each on 16 vCPUs (AMD EPYC).", "HSE06 levels in VASP, 4 runs (99 atoms): 174 to 250 s each on 16 vCPUs (AMD EPYC, Intel Xeon).", "r²SCAN optical spectrum in VASP, 4 runs (99 atoms): 462 to 552 s each on 16 vCPUs (AMD EPYC, Intel Xeon)."]}